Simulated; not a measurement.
{"formula": "Zr6TaIr5", "space_group": "Cmmm", "property": "Bader charges", "method": {"name": "r²SCAN, with Bader's analysis of the density", "program": "our DFT code", "known_error": "In our tests on over 100 crystals, our DFT code's and VASP's mean charges of an element differed by 0.01 e in the median, and by about 0.3 e at most, in perchlorates, where our DFT code's match a calculation with all the electrons."}, "notes": ["Sites are numbered by element in the order of the structure's list, and are given only where an element's atoms differ by 0.05 e or more.", "A Bader charge is not an oxidation state: in a salt it's usually smaller, and in an alloy it also counts how the atoms share the space.", "Our own script averages the atoms' charges, and gives any maximum of the density on a bond between two like atoms of a non-metal or metalloid to those atoms.", "Electrons between the atoms, as in an electride, count as an atom's unless the density has a maximum there.", "The values leave out spin–orbit coupling."], "structure": {"cell": {"a": 4.628, "b": 13.893, "c": 6.732}, "sites": [["Zr", "4k", 0, 0, 0.2528], ["Zr", "8n", 0, 0.3324, 0.2509], ["Ta", "2b", 0.5, 0, 0], ["Ir", "2c", 0.5, 0, 0.5], ["Ir", "4i", 0, 0.1683, 0], ["Ir", "4j", 0, 0.1676, 0.5]], "relaxed_in": "r²SCAN", "starting_structure": "a calculated one from the Alexandria database"}, "values": {"mean_charges_e": {"Zr": 1.58, "Ta": -0.46, "Ir": -1.8}, "charges_of_unlike_sites_e": {"Zr1": 1.51, "Zr2": 1.61, "Ir1": -1.84, "Ir2": -1.91, "Ir3": -1.66}, "mean_basin_volumes_Å3": {"Zr": 13.0, "Ta": 20.2, "Ir": 23.6}}, "ground_state": {"method": "r²SCAN", "program": "our DFT code", "energy_above_hull_meV_per_atom": 117, "magnetic_order": "none"}, "run_times": {"this_property": ["Our DFT code, r²SCAN single point with Bader charges (12 atoms, 432 k-points): 15 s on 16 vCPUs (Intel Xeon)."]}}